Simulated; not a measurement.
{"formula": "GdCrO3", "space_group": "Pnma", "property": "refractive index and optical absorption", "method": {"name": "r²SCAN+U by independent particles, moved to HSE06's gap, without excitons, local fields, phonons or spin–orbit coupling", "program": "dft", "known_error": "We have no test on magnets, and in our tests on 54 other crystals with direct gaps over 1.2 eV, it missed the refractive index measured below the gap by 3% on average."}, "notes": ["In a magnet one shift for all transitions is crude, and those within an ion's own shell, which colour many such crystals, are missing. Its magnetic order, with its orbitals, has less symmetry than the given structure, and so adds to any difference between polarisations. Domains, or warmth, would average that part out. r²SCAN+U misplaces the f levels of Gd, so the transitions from or to them are unreliable.", "The onsets share the error of HSE06's gap. In our tests on 44 magnetic insulators of 3d metals, HSE06 missed the measured gap, mostly an edge of absorption, by 0.7 eV on average, and was usually too wide.", "Coordinates of k are in the reciprocal axes of the conventional cell.", "The remaining notes are on the crystal's structure and ground state.", "In our tests on oxides, the gap in r²SCAN with a U missed measured ones by 0.5 eV on average, and was about as often too wide as too narrow.", "r²SCAN+U can choose the wrong magnetic order, or give one to a crystal that really has none."], "caution": "The crystal's structure or ground state is in some doubt; see the notes after the results.", "values": {"refractive_index_at_long_wavelengths": 2.15, "electronic_permittivity": 4.61, "refractive_index_at_589_nm": 2.19, "refractive_index_at_589_nm_by_polarisation": {"along a": 2.21, "along b": 2.18, "along c": 2.2}, "birefringence_at_long_wavelengths": 0.027, "birefringence_at_589_nm": 0.03, "abbe_number": 36, "onset_of_direct_absorption_at_1_per_μm_eV": 4.65, "onset_above_band_gap_eV": 0.25, "onset_of_direct_absorption_at_10_per_μm_eV": 5.22, "direct_absorption_at_589_nm_per_μm": 0, "efficiency_of_an_ideal_solar_cell_0.5_μm_thick_by_direct_absorption_percent": 0.0}, "structure": {"cell": {"a": 5.536, "b": 7.611, "c": 5.311}, "sites": [["Gd", "4c", 0.0607, 0.25, 0.4848], ["Cr", "4a", 0, 0, 0], ["O", "4c", 0.4705, 0.25, 0.597], ["O", "8d", 0.2019, 0.5503, 0.6986]], "relaxed_in": "r²SCAN+U (U = 1 eV on Cr)", "starting_structure": "a measured one from the Crystallography Open Database"}, "measured": ["The measured optical gap is 3.21 eV, from a Tauc plot for a direct gap, at an unstated temperature, by diffuse reflectance, on a powder, taken here to be of the form with space group Pnma (Shi et al., Physical Review B, 2022).", "A measured optical gap includes the effect of vibrations, which usually narrow it, by as much as 1 eV in the widest gaps. The exciton's binding lowers it too, and only some calculations include that. It can lie above a calculated one where the gap is indirect or forbidden, or where it is read from a Tauc plot, which depends on the kind of transition that is assumed."], "ground_state": {"method": "r²SCAN+U", "program": "dft", "energy_above_hull_meV_per_atom": 0, "magnetic_order": "antiferromagnetic", "kind_of_order_is_decided_in_this_method": false}, "notes_on_the_results": {"notes": ["Every transition is moved up by 1.48 eV, which makes the least direct gap 4.47 eV, as in HSE06. The band gap in HSE06 is 4.40 eV, and without phonons nothing is absorbed between the two.", "The transition across r²SCAN+U's least direct gap, at the zone-boundary point k = (0.5, 0, 0.5), is forbidden or nearly so: its Kane energy 2|p|²/m is under 0.01 eV. The first transition at that point whose mean Kane energy is 1 eV or more lies 1.73 eV higher.", "Some polarisation reaches 1 per μm at 4.60 eV, and at 4.72 eV all of them do, a spread of 0.12 eV. By axis, it is first reached at 4.65 eV along a, 4.60 eV along b and 4.72 eV along c.", "Up to 11 eV, the mean ε₂, smoothed, has peaks of 5.7 at 7.7 eV and 6.6 at 9.5 eV.", "The remaining notes are on the crystal's structure and ground state.", "The magnetic order is undecided, since the lowest states are too close to rank with confidence."]}, "run_times": {"this_property": ["HSE06 single point with band energies (20 atoms, 32 k-points, bands at 2 k-points, spin-polarised): 70 s on 16 vCPUs (AMD EPYC).", "r²SCAN+U single point with independent-particle optics, 2 runs (20 atoms, 200 k-points, spin-polarised): 1.9 min (1 k-point for the optics, 98 empty bands) and 30 min (121 empty bands) on 16 vCPUs (AMD EPYC).", "Together these used 8.9 vCPU-hours."]}}